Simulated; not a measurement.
{"fragment": "BCl2", "formula": "BCl2", "face": "Ni(111)", "about": "Part of a network of reactions for the thermal atomic layer deposition of Ni on itself. The slab was cut from the crystal at rev-vdW-DF2's lattice (a = 3.497 Å), and is 6.1 Å thick, with its lowest 50% of atoms held. It's a magnet in rev-vdW-DF2, with up to 0.7 μB on an atom, and the learned potentials that proposed its structures take no spin. In rev-vdW-DF2's tests of this slab with Cl, CO and an adatom, a finer k-mesh than the energies' moved an energy of adsorption by up to 0.01 eV (0.8%), a wider cell (where the site was the same) by 0.007 eV (0.4%), and more held layers by 0.01 eV (0.6%), where the percentages are of those energies' mean size. r²SCAN+rVV10 makes the clean slab a stronger magnet than rev-vdW-DF2 does (0.81 μB an atom against 0.65), and can stand apart on it: counted from CH₄ and H₂, it puts a C atom 0.48 eV higher, against at most 0.13 on the pure metals without spin.", "method": "Plane-wave PAW DFT. rev-vdW-DF2 made the structures and vibrations, from starts that learned potentials proposed, and r²SCAN+rVV10, optB88-vdW and RPBE are single points on those structures. optB88-vdW is close kin to rev-vdW-DF2, so their agreement shows little, and RPBE has no dispersion, so it binds large fragments too weakly. A star marks what is adsorbed. Each fragment is alone in its cell on a clean face, where a film that grows is crowded and rough. Energies are electronic, with no zero-point energy unless they say so. The slab is Ni64, with its lowest 32 atoms held, in a cell of 0.85 nm² by 22.5 Å, with a dipole correction. Its k-mesh is 2×2 shifted for structures and 3×3 shifted for energies, which are extrapolated from a Gaussian smearing of 0.2 eV. Each energy had a search for lower electronic states. rev-vdW-DF2's also tested for a magnet, and the other methods have spin only where it found one. Free molecules and solids were relaxed in rev-vdW-DF2 too, in cells and meshes of their own, and each method has one cutoff for them and the slab. Atoms count as bonded within 1.22 times the sum of their covalent radii plus 0.1 Å, and hollows of different stacking aren't told apart. Wavenumbers are with the slab held still, so by the reduced mass the stretch of a bond to one of its atoms is too low, by up to about half where that atom is much the lighter.", "search": "The learned potential PET-MAD relaxed 112 starts, which were made by docking it at random sites. It then tried 64 changes to the lowest. Another learned potential relaxed 144 more starts. DFT relaxed 5 of the proposed structures.", "known_errors": ["Against 9 binding energies of H, O and small molecules on Ru, Rh and Ir, derived from measurements, the mean absolute error was 0.33 eV (29% of the mean size) in rev-vdW-DF2, 0.49 (43%) in r²SCAN+rVV10, 0.33 (29%) in optB88-vdW and 0.29 (25%) in RPBE. In rev-vdW-DF2, all of them were too strong. RPBE's error is mostly that of NH₃ and two alkanes, which it binds too weakly or not at all. In rev-vdW-DF2, 7 differences between them of over 0.2 eV (0.61 on average) were 25% off, and 100% had the right sign. So rev-vdW-DF2 missed our pass mark (0.2 eV and 25%, with differences under 50% off and 85% right in sign). Trends between faces are barely tested. No measured case had a halogen, a precursor or a large ligand, or was on Mo or a compound.", "A random 75 early fragments were searched again, about three times as hard and from another seed. In rev-vdW-DF2 that found a state over 0.1 eV lower (3% of a mean formation energy) in 6 of them, by at most 0.8 eV. The larger ones among them had had about 50 to 65 starts on PET-MAD, where later ones have 112."], "first_starts_that_became_something_else_on_PET-MAD": {"BCl* + Cl*": 39}, "formation_energy_eV": {"reaction": "2 HCl(g) + BH3(g) → BCl2* + 2.5 H2(g)", "rev-vdW-DF2": -2.88, "r²SCAN+rVV10": -3.05, "optB88-vdW": -2.85, "RPBE": -1.81, "range": "1.24 eV, 47% of their mean size (0.20 eV without RPBE)", "signs": "agree"}, "in_rev-vdW-DF2": {"bonded": "Cl to 1 Ni (×2); B to 2 Ni", "bonds_to_the_slab_Å": {"Cl1–Ni(s)": [2.51], "B2–Ni(s)": [1.98, 1.98], "Cl3–Ni(s)": [2.51]}, "own_bonds_Å": {"Cl1–B2": 1.84, "B2–Cl3": 1.84}, "bader_charge_e": -0.2, "bader_charges_e": {"Cl1": -0.6, "B2": 1.01, "Cl3": -0.6}, "work_function_eV": {"clean": 5.33, "with_it": 5.25}, "d_band_centre_of_the_bonded_atoms_when_clean_eV": -1.46, "moment_of_the_cell_μB": {"clean": 41.45, "with_it": 40.44}, "largest_move_of_a_slab_atom_Å": 0.11, "wavenumbers_cm-1": "40 56 59 81 151 296 313 630 649", "structure_Å": "Cl1 0.00 0.00 2.54; B2 -1.34 0.77 1.54; Cl3 -2.68 1.55 2.54; Ni(s) 0.52 -0.30 0.11; Ni(s) -1.96 -0.31 0.00; Ni(s) -0.71 1.85 0.00; Ni(s) -3.20 1.85 0.10"}, "run_times": ["a search for a fragment's poses with the learned potential PET-MAD (67 atoms): 245 s on 16 vCPUs (AMD EPYC).", "relaxations with a learned potential, and not DFT (67 atoms): 13 s on one shared H100.", "rev-vdW-DF2 relaxation of a slab, 6 runs (64 to 67 atoms): 78 to 251 s each on 16 vCPUs (AMD EPYC).", "rev-vdW-DF2 single point on a slab, with a search for lower electronic states, 3 runs (64 to 67 atoms): 145 to 179 s each on 16 vCPUs (AMD EPYC, Intel Xeon).", "r²SCAN+rVV10 single point on a slab, with a search for lower electronic states, 2 runs (64 to 67 atoms): 413 to 550 s each on 16 vCPUs (AMD EPYC, Intel Xeon).", "optB88-vdW single point on a slab, with a search for lower electronic states, 2 runs (64 to 67 atoms): 158 to 190 s each on 16 vCPUs (AMD EPYC, Intel Xeon).", "RPBE single point on a slab, with a search for lower electronic states, 2 runs (64 to 67 atoms): 163 to 316 s each on 16 vCPUs (Intel Xeon).", "rev-vdW-DF2 force constants of an adsorbate by finite differences in the DFT code (67 atoms): 653 s on 16 vCPUs (Intel Xeon)."]}